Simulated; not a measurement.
{"formula": "Y6MgAl3", "space_group": "P2_1/m", "property": "orbital make-up of the electronic states", "method": {"name": "r²SCAN, with Löwdin's projections of the states", "program": "our DFT code", "known_error": "In our tests on 61 crystals, our DFT code and VASP agreed within 0.05 eV on a centre and 1 point on a share nine times in ten, but another choice of orbitals often changes a share by 10 to 60% of itself, and typically moves a centre by 0.1 eV, or by 0.3 for an early metal's d and 0.7 for a metal's p."}, "notes": ["Our DFT code projects the states on free atoms' orbitals, made orthogonal by Löwdin's method, and our own script averages over energy, so counts and shares are approximate.", "A shell's centre is the mean energy of the middle 80% of its filled states, over all its element's atoms, and its marks are the means around their 10% and 90% points. Its count includes its share of the bonds, so a formally empty shell has one too.", "Energies are from the Fermi level, and states are counted down to −17 eV. A shell may have gaps between its marks, so its centre is a mean and needn't be a level. Weight in a distant band can pull a mark far out, and the centre too.", "Densities of states are of both spins, and are converged to about 5%, except beside narrow peaks and in dips. Those at the Fermi level are averaged over about 0.1 eV, so beside a steep edge they take in its tail.", "The rest of the states lies in shells that aren't named, such as most elements' outer s, or in no orbital, as between the atoms. Most metals' empty p shells aren't projected on, so their neighbours' counts and shares take in part of that weight.", "The d shell of Y is wide enough to take in part of the neighbours' states, so its weight in the filled states and at the Fermi level can be too high."], "structure": {"cell": {"a": 9.294, "b": 5.182, "c": 11.38, "beta": 107.94}, "sites": [["Y", "2e", 0.0422, 0.25, 0.412], ["Y", "2e", 0.2374, 0.25, 0.9982], ["Y", "2e", 0.3744, 0.25, 0.3403], ["Y", "2e", 0.3944, 0.25, 0.6205], ["Y", "2e", 0.6778, 0.25, 0.2064], ["Y", "2e", 0.848, 0.25, 0.82], ["Mg", "2e", 0.5414, 0.25, 0.908], ["Al", "2e", 0.1212, 0.25, 0.7136], ["Al", "2e", 0.7255, 0.25, 0.5262], ["Al", "2e", 0.9637, 0.25, 0.1166]], "relaxed_in": "r²SCAN", "starting_structure": "a calculated one from the Alexandria database"}, "values": {"filled_shells": {"Y 4d": {"electrons_per_atom": 2.2, "centre_eV": -1.41, "lower_mark_eV": -4.0, "upper_mark_eV": -0.2}, "Al 3p": {"electrons_per_atom": 2.3, "centre_eV": -1.84, "lower_mark_eV": -4.0, "upper_mark_eV": -0.6}}, "states_at_the_fermi_level_per_eV_per_atom": 0.8, "mean_states_per_eV_per_atom_in_ranges_from_the_fermi_level": {"−1.5 to 0 eV": 0.79, "−0.3 to 0 eV": 0.77, "0 to 0.3 eV": 0.91, "0 to 1.5 eV": 0.87}, "shares_at_the_fermi_level_percent": {"Y 4d": 76, "Al 3p": 14, "the rest": 10}, "states_at_the_fermi_level_per_eV_per_atom_of_its_element": {"Y 4d": 1.01, "Al 3p": 0.36}}, "ground_state": {"method": "r²SCAN", "program": "our DFT code", "energy_above_hull_meV_per_atom": 61, "magnetic_order": "none"}, "notes_on_the_results": {"notes": ["Within 1.5 eV of the Fermi level the density of states, per eV and atom and averaged over about 0.1 eV, is highest (1.08) at the upper end of that range. Within 1.5 eV of the Fermi level it is lowest (0.62) at +0.60 eV."]}, "run_times": {"this_property": ["Our DFT code, r²SCAN single point with density of states (20 atoms, 112 k-points, 624-point k-mesh for the density of states): 2.2 min on 16 vCPUs (Intel Xeon)."]}}